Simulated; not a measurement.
{"material": "amorphous Ti₀.₈B₀.₂O₁.₆₃N₀.₁₈ on SiGe", "family": "amorphous insulators on silicon, germanium and other cubic channels", "design": {"channel": "SiGe", "host": "Ti", "guest": "B", "share": 0.2, "nitrogen": 0.1}, "what": "one cell of amorphous Ti₀.₈B₀.₂O₁.₆₃N₀.₁₈", "formula": "Ti32B8N8O64", "method": "Quenched from the melt with the learned potential PET-MAD, which also gave the vibrations, and relaxed with its cell in r²SCAN (our DFT code). The gap with vibrations is from one snapshot, so its difference from the gap at rest is noisy. A gap is at Γ. It passes over one filled level for every 20 anions, and up to as many empty ones that are spread over fewer than ten atoms. The number of empty levels that are passed over is 1 in r²SCAN, 1 in HSE06, and in dielectric-dependent PBE0 1 at rest and 2 in the snapshot. So those four gaps may not all end on the same level. With 1 empty level passed over in each, and the same filled ones, the gaps would be 3.00, 4.05, 4.64 and 4.15 eV. Our DFT code is version 0.2.0, and VASP is version 6.6.1, in our patched build r10. PET-MAD gives forces in two ways, as the gradient of its energy and by a quicker direct prediction, which needn't agree with it. This cell was quenched with the gradient, and the glasses in the method's own check against measurements with the direct forces. The optical permittivity is from r²SCAN in VASP.", "check_against_measurements": {"summary": "This method failed its check, against internal photoemission from one group on 12 channels and photoemission from seven groups on silicon. Between channels, a change in the insulator's conduction edge over the channel's valence edge was 0.68 eV off (root mean square), where 0.5 was allowed and predicting no change gives 0.70. A change of insulator was 0.69 eV off for electrons, against 0.64, and 0.87 for holes, against 0.92. Without silica, both were about twice as far off as predicting no change. Against internal photoemission, the conduction edges of insulators other than silica lay 0.5 eV too low on silicon, on average, and 0.5 eV too high on germanium. Barriers for holes were 0.7 eV too high on average, and Al₂O₃'s and HfO₂'s on silicon 0.9 to 2.3 eV too high. Nine of the alloy channels weren't compared, SiGe among them. The channel's gap, which the barrier for electrons subtracts, is unchecked, as are the density, the permittivity and the bonds.", "properties": {}}, "caveats": ["By our own rule, a cell is partly crystallised if its cations' strongest Bragg peak is over half a perfect crystal's. Glassy ones have 0.15 to 0.4 of it, and some lie between.", "The hybrid's gaps of these glasses can miss those of real films by about 2 eV either way. Silica's is 9.9 eV against a measured 8.9 (Afanas'ev and Stesmans, 2000)."], "quench_ps": 14.1, "partly_crystallised": false, "density_g_cm3": 3.026, "optical_permittivity_zz": 4.326, "gap_ev": {"r2scan": 3.004, "hse06": 4.046, "dielectric_dependent_pbe0": 4.643, "dielectric_dependent_pbe0_with_vibrations": 4.251}, "cations": {"B": {"anions_around": 2.875, "median_bond_angstrom": 1.38}, "Ti": {"anions_around": 5.156, "median_bond_angstrom": 1.921}}, "largest_force_left_ev_angstrom": 0.061, "structure_from_learned_potential": {"lattice_angstrom": [[11.551, 0.0, 0.0], [0.0, 11.551, 0.0], [0.0, 0.0, 11.551]], "sites_fractional": [["B", 0.4095, 0.9658, 0.5553], ["O", 0.3761, 0.9345, 0.1895], ["Ti", 0.1658, 0.3131, 0.7798], ["O", 0.1502, 0.0749, 0.561], ["Ti", 0.4922, 0.2593, 0.191], ["Ti", 0.3942, 0.4934, 0.7549], ["B", 0.2466, 0.1046, 0.6232], ["O", 0.9519, 0.3372, 0.1032], ["O", 0.815, 0.9709, 0.9114], ["N", 0.4105, 0.6021, 0.6241], ["O", 0.9209, 0.5994, 0.1219], ["Ti", 0.6797, 0.3988, 0.3776], ["Ti", 0.9181, 0.0, 0.0308], ["O", 0.951, 0.8441, 0.0476], ["O", 0.1743, 0.3148, 0.943], ["O", 0.3707, 0.2033, 0.2831], ["O", 0.4169, 0.0546, 0.8555], ["Ti", 0.4967, 0.358, 0.9537], ["O", 0.6295, 0.7427, 0.5349], ["B", 0.6347, 0.7906, 0.1134], ["O", 0.04, 0.1868, 0.3409], ["O", 0.7359, 0.5833, 0.6905], ["B", 0.4093, 0.6501, 0.348], ["Ti", 0.6746, 0.7562, 0.3611], ["O", 0.247, 0.4331, 0.73], ["O", 0.8023, 0.1073, 0.3417], ["O", 0.2265, 0.3575, 0.3813], ["O", 0.4268, 0.961, 0.4395], ["O", 0.1891, 0.9499, 0.7968], ["O", 0.4828, 0.5152, 0.9128], ["Ti", 0.13, 0.1648, 0.0414], ["Ti", 0.077, 0.867, 0.7222], ["O", 0.8313, 0.0403, 0.1532], ["O", 0.1654, 0.7939, 0.2113], ["O", 0.8549, 0.6289, 0.8875], ["Ti", 0.7116, 0.4355, 0.7339], ["Ti", 0.1995, 0.2179, 0.3095], ["O", 0.555, 0.1054, 0.2442], ["Ti", 0.9558, 0.6948, 0.9984], ["O", 0.5536, 0.7152, 0.746], ["N", 0.2442, 0.0598, 0.0217], ["O", 0.1927, 0.5259, 0.1564], ["Ti", 0.6103, 0.83, 0.6627], ["B", 0.7625, 0.3258, 0.9111], ["O", 0.5878, 0.7389, 0.0178], ["O", 0.1676, 0.5207, 0.5297], ["B", 0.6586, 0.113, 0.7109], ["Ti", 0.2155, 0.942, 0.1537], ["Ti", 0.9252, 0.4649, 0.2011], ["Ti", 0.9747, 0.7957, 0.4124], ["O", 0.5045, 0.701, 0.3512], ["Ti", 0.2101, 0.6916, 0.1001], ["N", 0.9839, 0.9552, 0.3767], ["O", 0.6661, 0.9101, 0.3516], ["Ti", 0.1719, 0.5029, 0.3724], ["Ti", 0.3945, 0.036, 0.3022], ["Ti", 0.5717, 0.5923, 0.5999], ["O", 0.059, 0.0322, 0.1478], ["Ti", 0.2965, 0.9478, 0.9104], ["O", 0.8284, 0.7379, 0.3979], ["O", 0.9759, 0.6163, 0.6519], ["O", 0.5656, 0.3636, 0.2762], ["O", 0.0278, 0.4689, 0.3171], ["O", 0.7866, 0.3621, 0.618], ["N", 0.0198, 0.8438, 0.5618], ["O", 0.3131, 0.5995, 0.3457], ["O", 0.6417, 0.9097, 0.1222], ["O", 0.4442, 0.8709, 0.6238], ["N", 0.3605, 0.0649, 0.6117], ["O", 0.6545, 0.3705, 0.8884], ["O", 0.6772, 0.7272, 0.205], ["O", 0.0283, 0.2871, 0.7141], ["O", 0.7917, 0.2652, 0.0046], ["O", 0.7227, 0.2605, 0.4421], ["Ti", 0.4566, 0.6827, 0.9481], ["O", 0.0823, 0.678, 0.4121], ["O", 0.244, 0.1885, 0.7132], ["Ti", 0.1049, 0.6549, 0.5717], ["Ti", 0.683, 0.0135, 0.2336], ["O", 0.9851, 0.7883, 0.8138], ["O", 0.881, 0.1494, 0.5293], ["O", 0.9653, 0.0013, 0.6989], ["O", 0.4132, 0.3112, 0.83], ["O", 0.2042, 0.7521, 0.6665], ["O", 0.5566, 0.2436, 0.0486], ["O", 0.3672, 0.6663, 0.0695], ["O", 0.3914, 0.3696, 0.0898], ["O", 0.6488, 0.9925, 0.6951], ["O", 0.3328, 0.6244, 0.8253], ["O", 0.7907, 0.4484, 0.282], ["Ti", 0.364, 0.7363, 0.7121], ["Ti", 0.4183, 0.157, 0.7485], ["O", 0.2317, 0.047, 0.3028], ["N", 0.7738, 0.1425, 0.7451], ["O", 0.8383, 0.3598, 0.8245], ["N", 0.9739, 0.1569, 0.9826], ["Ti", 0.0073, 0.0151, 0.5298], ["O", 0.5555, 0.4523, 0.6933], ["Ti", 0.2326, 0.3939, 0.0814], ["Ti", 0.8161, 0.9782, 0.7611], ["Ti", 0.8639, 0.6824, 0.7443], ["B", 0.91, 0.2528, 0.0294], ["N", 0.1783, 0.2697, 0.1619], ["O", 0.3977, 0.8186, 0.8646], ["O", 0.2353, 0.8431, 0.0202], ["O", 0.1059, 0.6569, 0.9861], ["B", 0.8017, 0.1738, 0.4398], ["O", 0.5679, 0.1844, 0.6977], ["O", 0.7749, 0.8203, 0.7112], ["Ti", 0.8751, 0.2518, 0.6835], ["Ti", 0.9575, 0.0736, 0.2761], ["O", 0.621, 0.514, 0.4695]]}, "structure_after_r2scan": {"lattice_angstrom": [[11.597, -0.216, -0.075], [-0.216, 11.262, 0.032], [-0.075, 0.032, 11.578]], "sites_fractional": [["B", 0.4148, 0.9748, 0.5554], ["O", 0.3724, 0.9311, 0.1866], ["Ti", 0.1635, 0.3075, 0.7794], ["O", 0.1637, 0.0652, 0.5608], ["Ti", 0.5026, 0.2652, 0.194], ["Ti", 0.3935, 0.4959, 0.7604], ["B", 0.2573, 0.1087, 0.6215], ["O", 0.9379, 0.2635, 0.1521], ["O", 0.8167, 0.9559, 0.9046], ["N", 0.4037, 0.6072, 0.6252], ["O", 0.9012, 0.5419, 0.1271], ["Ti", 0.6771, 0.3787, 0.4123], ["Ti", 0.9123, 0.9801, 0.0303], ["O", 0.9285, 0.8189, 0.0656], ["O", 0.1698, 0.3103, 0.9447], ["O", 0.3745, 0.2067, 0.2851], ["O", 0.4208, 0.065, 0.8633], ["Ti", 0.5115, 0.3666, 0.9571], ["O", 0.62, 0.7479, 0.5308], ["B", 0.6356, 0.7883, 0.114], ["O", 0.0537, 0.1659, 0.3724], ["O", 0.7357, 0.59, 0.6841], ["B", 0.4066, 0.6496, 0.3428], ["Ti", 0.6755, 0.7546, 0.361], ["O", 0.2457, 0.4331, 0.7361], ["O", 0.8016, 0.129, 0.3237], ["O", 0.2334, 0.3567, 0.3953], ["O", 0.4285, 0.966, 0.4398], ["O", 0.194, 0.9648, 0.794], ["O", 0.4854, 0.5229, 0.9155], ["Ti", 0.1214, 0.1608, 0.0441], ["Ti", 0.0789, 0.8974, 0.7016], ["O", 0.8272, 0.0326, 0.1452], ["O", 0.1626, 0.7856, 0.2079], ["O", 0.855, 0.6372, 0.8859], ["Ti", 0.7076, 0.4376, 0.7202], ["Ti", 0.2101, 0.218, 0.3142], ["O", 0.5517, 0.1057, 0.2407], ["Ti", 0.9342, 0.6652, 0.0222], ["O", 0.5543, 0.7212, 0.7478], ["N", 0.2405, 0.0635, 0.0241], ["O", 0.201, 0.5224, 0.1374], ["Ti", 0.6096, 0.8369, 0.6613], ["B", 0.7781, 0.345, 0.8996], ["O", 0.5935, 0.735, 0.0165], ["O", 0.1618, 0.5242, 0.5409], ["B", 0.6699, 0.1177, 0.7222], ["Ti", 0.2139, 0.9398, 0.1536], ["Ti", 0.9176, 0.4189, 0.2243], ["Ti", 0.9703, 0.7961, 0.4049], ["O", 0.5041, 0.6993, 0.3409], ["Ti", 0.2038, 0.6913, 0.0908], ["N", 0.9609, 0.9592, 0.3614], ["O", 0.6743, 0.9141, 0.3501], ["Ti", 0.1719, 0.502, 0.3886], ["Ti", 0.3957, 0.0359, 0.3002], ["Ti", 0.5636, 0.5969, 0.5985], ["O", 0.0553, 0.0257, 0.1475], ["Ti", 0.2959, 0.9556, 0.9105], ["O", 0.8229, 0.7294, 0.4049], ["O", 0.9763, 0.6238, 0.6567], ["O", 0.5766, 0.364, 0.2888], ["O", 0.0383, 0.4495, 0.3132], ["O", 0.7752, 0.3647, 0.5978], ["N", 0.0248, 0.8504, 0.5448], ["O", 0.3072, 0.6005, 0.3461], ["O", 0.6325, 0.9102, 0.1232], ["O", 0.4455, 0.8785, 0.6249], ["N", 0.3729, 0.0782, 0.6106], ["O", 0.668, 0.3856, 0.8846], ["O", 0.6832, 0.7265, 0.2047], ["O", 0.0312, 0.288, 0.7001], ["O", 0.8152, 0.295, 0.9973], ["O", 0.6849, 0.2193, 0.4569], ["Ti", 0.4548, 0.6916, 0.9487], ["O", 0.0747, 0.671, 0.4089], ["O", 0.2504, 0.1922, 0.7124], ["Ti", 0.1, 0.6669, 0.57], ["Ti", 0.6818, 0.0173, 0.2298], ["O", 0.973, 0.8277, 0.7899], ["O", 0.8743, 0.1552, 0.5165], ["O", 0.9712, 0.0231, 0.6719], ["O", 0.4192, 0.3174, 0.836], ["O", 0.2044, 0.7651, 0.6609], ["O", 0.5787, 0.2604, 0.0571], ["O", 0.3652, 0.6769, 0.0678], ["O", 0.4017, 0.3662, 0.0893], ["O", 0.6542, 0.9959, 0.7075], ["O", 0.3313, 0.6279, 0.8278], ["O", 0.8048, 0.4121, 0.3328], ["Ti", 0.3591, 0.7431, 0.7118], ["Ti", 0.428, 0.1658, 0.7528], ["O", 0.2333, 0.0418, 0.3002], ["N", 0.7897, 0.1447, 0.7434], ["O", 0.843, 0.372, 0.8031], ["N", 0.9678, 0.1434, 0.9766], ["Ti", 0.013, 0.0389, 0.5022], ["O", 0.5492, 0.4563, 0.6968], ["Ti", 0.2426, 0.3876, 0.0781], ["Ti", 0.8321, 0.974, 0.7542], ["Ti", 0.866, 0.6924, 0.7413], ["B", 0.9068, 0.2318, 0.0375], ["N", 0.176, 0.2686, 0.1683], ["O", 0.3965, 0.828, 0.8651], ["O", 0.2248, 0.8431, 0.0137], ["O", 0.0818, 0.6506, 0.9915], ["B", 0.7862, 0.1676, 0.4345], ["O", 0.5832, 0.1936, 0.7178], ["O", 0.7763, 0.8245, 0.6911], ["Ti", 0.8762, 0.2577, 0.6664], ["Ti", 0.9561, 0.0881, 0.266], ["O", 0.6113, 0.5087, 0.4768]]}, "run_times": ["r²SCAN and HSE06 on the channel's crystal in our DFT code (8 atoms): 40 s on 16 vCPUs (AMD EPYC).", "melt and quench of the insulator on the channel with PET-MAD, 10 runs (230 atoms): 564 to 1,484 s each on 16 vCPUs (AMD EPYC, Intel Xeon).", "r²SCAN relaxation of the stack in our DFT code, 10 runs (230 atoms): 189 to 808 s each on 16 vCPUs (AMD EPYC, Intel Xeon).", "melt, quench and vibrations of the glass with PET-MAD, on its energy's gradient, 6 runs (112 atoms): 3,371 to 3,524 s each on 4 vCPUs (AMD EPYC).", "r²SCAN relaxation of the glass in our DFT code, 6 runs (112 atoms): 253 to 934 s each on 16 vCPUs (AMD EPYC, Intel Xeon).", "levels of the glass in our DFT code, once with HSE06 and twice with dielectric-dependent PBE0, 6 runs (112 atoms): 354 to 699 s each on 16 vCPUs (AMD EPYC, Intel Xeon)."]}